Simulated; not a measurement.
{"molecule": "Mn(OH)(CO)3", "what": "How tricarbonyl(hydroxo)manganese ionises, takes up an electron and breaks into ions, in the gas", "formula": "C3HMnO4", "ligands": {"OH": "hydroxo", "CO": "carbonyl"}, "about": "Each species is calculated as one molecule in vacuum, in its lowest form found. Molecules are chosen to fill series, and some have never been made.", "series": ["The ions of Mn(CO)3X, in the gas", "Ions by the loss of X from Mn(CO)3X, in the gas", "Ions by the loss of CO from Mn(CO)3X, in the gas"], "method": {"program": "PySCF 2.15.1, with density fitting. Our own code converges most of its orbitals, by direct minimisation, moves the atoms, and does some of its sums in a faster order.", "structures": "Relaxed in ωB97X-D3(BJ) and def2-TZVP (def2-SVP on C and H past 12 atoms), with core potentials beyond Kr, and with diffuse s and p functions for an anion. Differences of its forces gave the harmonic vibrations. Hirshfeld's charges and spins rest on spherical, spin-restricted Hartree–Fock atoms in their ground configurations, with fractional fillings.", "search": "A neutral's shapes, conformers and spins were searched with the learned potential OrbMol-v2, and then with DFT. Each ion was relaxed in its likely spins, first in def2-SVP, from the neutral's structure, from forms that the potential proposed and, with up to 8 atoms, from stretched and bent ones. It's the lowest form that any start reached, even if its bonds changed. Other isomers weren't searched for, and may lie lower.", "energies": "Differences of single points on those structures, with all electrons and scalar relativity (X2C), in x2c-TZVPPall with diffuse s, p and d functions (on H, x2c-TZVPall with a diffuse s). Each electronic state is the lowest found in ωB97X-D3(BJ), and the other methods start from it. Open shells are unrestricted, and so is a singlet where that was found to lower it. The main method is ωB97M-V, whose VV10 term is added after convergence, and B2GP-PLYP is a double hybrid. Each species has the spin that is lowest in ωB97M-V, unless all three other functionals put another lower. PBE0, and r²SCAN more so, tend to spread a hole or an extra electron too widely, which makes such ions too stable. An anion counts only if it holds its electron, in ωB97M-V and at its own structure, since the energy of one that doesn't depends on the basis.", "CCSD(T)": "On BHandHLYP's determinant of the same state, in x2c-QZVPPall with diffuse s to f functions (on H, x2c-TZVPPall with diffuse s and p). The empty orbitals are cut to the natural ones with fillings over about 10⁻⁴, and MP2 adds the rest. The valence is correlated, with the outer core of groups 1 to 12 and the filled d shell of groups 13 and 14. It isn't extrapolated to a complete basis.", "shared_terms": "Every method's value includes the same spin–orbit shift, from two-component X2C with Boettger's screening, in a split-valence basis, with 30% exact and 70% non-collinear Slater exchange, whose spin part is scaled where a transition metal's spin would otherwise change. In tests that scaling itself lowered a state by up to 0.14 eV (2% of an ionisation energy), and which states had it isn't recorded. The shift can also miss much of a degenerate level's lowering, which matters most in small radicals of heavy metals. Adiabatic values and thresholds are for 0 K, with the same unscaled zero-point energies. Vertical ones have none. An affinity is positive where the anion lies below the neutral.", "neutrals_whose_search_was_refined_in_PBE0-D3(BJ)_in_dft": ["Mn(OH)(CO)3", "Mn(CO)3", "OH", "CO"]}, "checks_against_measurements": ["On 24 measured vertical ionisation energies of transition metals' compounds (d⁰ and d¹⁰ halides and oxides, metallocenes and two carbonyls), ωB97M-V is off by a mean of 0.22 eV (2.3%), which passes the limit of 5% that was set beforehand, as do its trends. It had no case like this one, so this counts as unchecked.", "On 23 measured adiabatic ionisation energies of transition metals' compounds (small oxides, carbonyls, Cp compounds and three monofluorides), ωB97M-V is off by a mean of 0.22 eV (2.9%), which passes the limit of 5% that was set beforehand, as do its trends. It had no case like this one, so this counts as unchecked.", "On 36 measured adiabatic electron affinities of transition metals' compounds (mostly oxides and carbonyls, with only two halides), ωB97M-V is off by a mean of 0.20 eV (9.8%), which passes the limit of 12% that was set beforehand, as do its trends. It had no case like this one, so this counts as unchecked.", "On 14 measured vertical detachment energies (two thirds of them of metal halides' closed-shell anions), ωB97M-V is off by a mean of 0.13 eV (2.7%), but that is too few to judge. It gave no value for 1 more. Its mean signed error is -2.0%, and its largest is 0.22 eV. Its differences between related molecules are 17% off, and 5 of the 5 that are clearly not zero have the right sign. The other methods' mean errors are PBE0-D3(BJ) 11.1% on 14, r²SCAN-D4 15.0% on 14, B2GP-PLYP-D3(BJ) 5.4% on 14, CCSD(T) 1.2% on 14.", "On 16 measured thresholds of dissociative ionisation (of halomethanes, three hydrides and three carbonyls), ωB97M-V is off by a mean of 0.25 eV (2.1%), which passes the limit of 3% that was set beforehand, as do its trends. It had no case like this one, so this counts as unchecked.", "Vertical affinities and the other thresholds have no check of their own."], "check_of_the_search": "120 of these molecules, of up to 25 atoms, were drawn at random and calculated again from other starts, with twice the search. Of 63 main-group ones, 59 kept their ionisation energies and adiabatic affinity within 0.05 eV (about 0.5% of an ionisation energy), and in 1 a value changed by over 0.2 eV or only one search found the ion. Of 57 with a transition metal, 54 kept their ionisation energies and adiabatic affinity within 0.05 eV (about 0.5% of an ionisation energy), and in none a value changed by over 0.2 eV or only one search found the ion.", "check_in_a_second_code": "Psi4 1.11 repeated ωB97M-V's single points for 56 small molecules drawn at random, from its own first guess and with no search for the electronic state. Of 99 adiabatic ionisation energies and affinities, 88 agree within 0.02 eV (about 0.2% of an ionisation energy, or 1% of an affinity), and 9 differ by over 0.1 eV. In 8 of those Psi4's total energies are the higher, as they would be if it stopped in a higher state. The median difference is 0.3 meV. ", "doubts": ["Some of these results are doubtful; see the notes after them."], "ionisation": {"vertical_ionisation_energy": {"eV": {"ωB97M-V": 8.69, "PBE0-D3(BJ)": 8.8, "r²SCAN-D4": 8.95, "B2GP-PLYP-D3(BJ)": 9.57, "CCSD(T)": 8.98}, "agreement": "They agree on its sign, and span 0.88 eV (10% of ωB97M-V's).", "of_which_eV": {"spin–orbit": 0.0}}, "adiabatic_ionisation_energy": {"eV": {"ωB97M-V": 6.75, "PBE0-D3(BJ)": 7.25, "r²SCAN-D4": 8.47, "B2GP-PLYP-D3(BJ)": 7.93, "CCSD(T)": 7.38}, "agreement": "They agree on its sign, and span 1.72 eV (25% of ωB97M-V's).", "of_which_eV": {"zero-point": -0.17, "spin–orbit": 0.0}}, "the_ion's_relaxation_from_the_neutral's_structure_in_ωB97M-V_eV": -1.77, "the_orbital_that_is_emptied_in_ωB97M-V": {"percent_on": {"Mn 3d": 74, "O 2p": 16, "C 2p": 8}, "rms_radius_Å": 1.4, "without_that_electron_it_is_a": "doublet"}}, "attachment": {"vertical_electron_affinity": {"eV": {"ωB97M-V": 0.81, "PBE0-D3(BJ)": 1.07, "r²SCAN-D4": 1.09, "B2GP-PLYP-D3(BJ)": -0.02, "CCSD(T)": 0.9}, "agreement": "They leave its sign open, as one is within 0.05 eV of zero, and span 1.11 eV (137% of ωB97M-V's).", "of_which_eV": {"spin–orbit": 0.0}}, "adiabatic_electron_affinity": {"eV": {"ωB97M-V": 1.34, "PBE0-D3(BJ)": 1.62, "r²SCAN-D4": 1.73, "B2GP-PLYP-D3(BJ)": 0.47, "CCSD(T)": 1.47}, "agreement": "They agree on its sign, and span 1.26 eV (94% of ωB97M-V's).", "of_which_eV": {"zero-point": 0.04, "spin–orbit": 0.0}}, "anion's_vertical_detachment_energy": {"eV": {"ωB97M-V": 1.86, "PBE0-D3(BJ)": 2.13, "r²SCAN-D4": 2.18, "B2GP-PLYP-D3(BJ)": 1.01, "CCSD(T)": 1.98}, "agreement": "They agree on its sign, and span 1.17 eV (63% of ωB97M-V's).", "of_which_eV": {"spin–orbit": 0.0}}, "the_ion's_relaxation_from_the_neutral's_structure_in_ωB97M-V_eV": -0.49, "the_extra_electron's_orbital_in_the_relaxed_anion_in_ωB97M-V": {"percent_on": {"Mn 3d": 63, "C 2p": 15, "O 2p": 9, "C 2s": 8, "beyond the free atoms' filled and partly filled shells": 5}, "rms_radius_Å": 1.5, "without_that_electron_it_is_a": "singlet"}}, "breaking": {"a_threshold_is": "The least energy that an electron has to bring, for two parts at rest in their lowest forms. An ion can appear later than that, since no barrier or rate of breaking is calculated, and attachment happens only at the molecule's resonances, which aren't calculated either. A negative threshold means that the step gives out energy. To break a bond into neutrals or an ion pair, an electron usually has to excite the molecule first, which can take several eV more than the energy given. Only the breaks that are listed were calculated, and another, such as one within a ligand or the loss of H2 or HX, may need less.", "breaks": [{"parts": [{"species": "Mn(CO)3", "name": "tricarbonylmanganese", "spins": {"Mn(CO)3": "quartet", "Mn(CO)3⁺": "quintet", "Mn(CO)3⁻": "triplet"}, "in_ωB97M-V_eV": {"adiabatic ionisation energy": 6.24, "adiabatic electron affinity": 1.1}}, {"species": "OH", "name": "hydroxyl radical", "spins": {"OH": "doublet", "OH⁺": "triplet", "OH⁻": "singlet"}, "in_ωB97M-V_eV": {"adiabatic ionisation energy": 12.98, "adiabatic electron affinity": 1.7}}], "thresholds": [{"bond dissociation energy at 0 K": "Mn(OH)(CO)3 → Mn(CO)3 + OH", "eV": {"ωB97M-V": 4.18, "PBE0-D3(BJ)": 3.9, "r²SCAN-D4": 4.41, "B2GP-PLYP-D3(BJ)": 5.18, "CCSD(T)": 4.76}, "agreement": "They agree on its sign, and span 1.28 eV (31% of ωB97M-V's).", "of_which_eV": {"zero-point": -0.21, "spin–orbit": 0.0}}, {"dissociative ionisation": "e⁻ + Mn(OH)(CO)3 → Mn(CO)3⁺ + OH + 2 e⁻", "eV": {"ωB97M-V": 10.42, "PBE0-D3(BJ)": 10.58, "r²SCAN-D4": 11.7, "B2GP-PLYP-D3(BJ)": 11.64, "CCSD(T)": 11.31}, "agreement": "They agree on its sign, and span 1.28 eV (12% of ωB97M-V's).", "of_which_eV": {"zero-point": -0.24, "spin–orbit": 0.0}, "dissociation_energy_of_Mn(OH)(CO)3⁺_into_these_in_ωB97M-V_eV": 3.66}, {"dissociative ionisation": "e⁻ + Mn(OH)(CO)3 → Mn(CO)3 + OH⁺ + 2 e⁻", "eV": {"ωB97M-V": 17.15, "PBE0-D3(BJ)": 16.85, "r²SCAN-D4": 17.4, "B2GP-PLYP-D3(BJ)": 18.11, "CCSD(T)": 17.69}, "agreement": "They agree on its sign, and span 1.26 eV (7% of ωB97M-V's).", "of_which_eV": {"zero-point": -0.25, "spin–orbit": 0.0}, "dissociation_energy_of_Mn(OH)(CO)3⁺_into_these_in_ωB97M-V_eV": 10.4}, {"dissociative attachment": "e⁻ + Mn(OH)(CO)3 → Mn(CO)3⁻ + OH", "eV": {"ωB97M-V": 3.08, "PBE0-D3(BJ)": 2.54, "r²SCAN-D4": 2.74, "B2GP-PLYP-D3(BJ)": 4.54, "CCSD(T)": 3.44}, "agreement": "They agree on its sign, and span 2.00 eV (65% of ωB97M-V's).", "of_which_eV": {"zero-point": -0.21, "spin–orbit": 0.0}, "dissociation_energy_of_Mn(OH)(CO)3⁻_into_these_in_ωB97M-V_eV": 4.42}, {"dissociative attachment": "e⁻ + Mn(OH)(CO)3 → Mn(CO)3 + OH⁻", "eV": {"ωB97M-V": 2.47, "PBE0-D3(BJ)": 2.32, "r²SCAN-D4": 2.79, "B2GP-PLYP-D3(BJ)": 3.44, "CCSD(T)": 2.98}, "agreement": "They agree on its sign, and span 1.12 eV (45% of ωB97M-V's).", "of_which_eV": {"zero-point": -0.2, "spin–orbit": 0.0}, "dissociation_energy_of_Mn(OH)(CO)3⁻_into_these_in_ωB97M-V_eV": 3.81}, {"ion pair": "e⁻ + Mn(OH)(CO)3 → Mn(CO)3⁺ + OH⁻ + e⁻", "eV": {"ωB97M-V": 8.71, "PBE0-D3(BJ)": 9.0, "r²SCAN-D4": 10.09, "B2GP-PLYP-D3(BJ)": 9.91, "CCSD(T)": 9.53}, "agreement": "They agree on its sign, and span 1.38 eV (16% of ωB97M-V's).", "of_which_eV": {"zero-point": -0.23, "spin–orbit": 0.0}}]}, {"parts": [{"species": "Mn(OH)(CO)2", "name": "dicarbonyl(hydroxo)manganese", "spins": {"Mn(OH)(CO)2": "quintet", "Mn(OH)(CO)2⁺": "sextet", "Mn(OH)(CO)2⁻": "quartet"}, "in_ωB97M-V_eV": {"adiabatic ionisation energy": 6.47, "adiabatic electron affinity": 1.24}}, {"species": "CO", "name": "carbon monoxide", "spins": {"CO": "singlet", "CO⁺": "doublet"}, "in_ωB97M-V_eV": {"adiabatic ionisation energy": 14.21}, "notes": ["No form of CO⁻ was found that holds its electron and lies less than 1 eV above CO, in ωB97X-D3(BJ) and without zero-point energy."]}], "thresholds": [{"bond dissociation energy at 0 K": "Mn(OH)(CO)3 → Mn(OH)(CO)2 + CO", "eV": {"ωB97M-V": 0.93, "PBE0-D3(BJ)": 1.13, "r²SCAN-D4": 2.06, "B2GP-PLYP-D3(BJ)": 2.34, "CCSD(T)": 1.7}, "agreement": "They agree on its sign, and span 1.41 eV (152% of ωB97M-V's).", "of_which_eV": {"zero-point": -0.19, "spin–orbit": 0.0}}, {"dissociative ionisation": "e⁻ + Mn(OH)(CO)3 → Mn(OH)(CO)2⁺ + CO + 2 e⁻", "eV": {"ωB97M-V": 7.4, "PBE0-D3(BJ)": 7.9, "r²SCAN-D4": 9.16, "B2GP-PLYP-D3(BJ)": 8.59, "CCSD(T)": 8.04}, "agreement": "They agree on its sign, and span 1.76 eV (24% of ωB97M-V's).", "of_which_eV": {"zero-point": -0.2, "spin–orbit": 0.0}, "dissociation_energy_of_Mn(OH)(CO)3⁺_into_these_in_ωB97M-V_eV": 0.64}, {"dissociative ionisation": "e⁻ + Mn(OH)(CO)3 → Mn(OH)(CO)2 + CO⁺ + 2 e⁻", "eV": {"ωB97M-V": 15.14, "PBE0-D3(BJ)": 15.11, "r²SCAN-D4": 15.89, "B2GP-PLYP-D3(BJ)": 16.37, "CCSD(T)": 15.7}, "agreement": "They agree on its sign, and span 1.26 eV (8% of ωB97M-V's).", "of_which_eV": {"zero-point": -0.19, "spin–orbit": 0.0}, "dissociation_energy_of_Mn(OH)(CO)3⁺_into_these_in_ωB97M-V_eV": 8.39}, {"dissociative attachment": "e⁻ + Mn(OH)(CO)3 → Mn(OH)(CO)2⁻ + CO", "eV": {"ωB97M-V": -0.31, "PBE0-D3(BJ)": -0.27, "r²SCAN-D4": 0.42, "B2GP-PLYP-D3(BJ)": 1.13, "CCSD(T)": 0.32}, "agreement": "They disagree on its sign, and span 1.44 eV (465% of ωB97M-V's).", "of_which_eV": {"zero-point": -0.19, "spin–orbit": 0.0}, "dissociation_energy_of_Mn(OH)(CO)3⁻_into_these_in_ωB97M-V_eV": 1.03}, {"ion pair": "e⁻ + Mn(OH)(CO)3 → Mn(OH)(CO)2⁻ + CO⁺ + e⁻", "eV": {"ωB97M-V": 13.91, "PBE0-D3(BJ)": 13.71, "r²SCAN-D4": 14.25, "B2GP-PLYP-D3(BJ)": 15.16, "CCSD(T)": 14.32}, "agreement": "They agree on its sign, and span 1.45 eV (10% of ωB97M-V's).", "of_which_eV": {"zero-point": -0.19, "spin–orbit": 0.0}}]}], "notes": ["In ωB97M-V the lowest dissociative ionisation here is e⁻ + Mn(OH)(CO)3 → Mn(OH)(CO)2⁺ + CO + 2 e⁻, at 7.40 eV. It's the lowest in the other methods too.", "In ωB97M-V the lowest dissociative attachment here is e⁻ + Mn(OH)(CO)3 → Mn(OH)(CO)2⁻ + CO, at -0.31 eV. It's the lowest in the other methods too."]}, "structures": [{"species": "Mn(OH)(CO)3", "spin": "singlet", "in_ωB97X-D3(BJ)": {"parts": [{"part": "Mn", "count": 1, "Hirshfeld_charge_e": 0.17}, {"part": "OH", "count": 1, "distances_Å": {"Mn–O": 1.737}, "Hirshfeld_charge_e": -0.15}, {"part": "CO", "count": 2, "distances_Å": {"Mn–C": 1.806}, "Hirshfeld_charge_e": -0.01}, {"part": "CO", "count": 1, "distances_Å": {"Mn–C": 1.793}, "Hirshfeld_charge_e": 0.0}], "angles_degrees": {"C–Mn–C": [90], "C–Mn–O": [117, 129, 130]}, "zero_point_energy_eV": 1.062, "atoms_Å": "Mn 0.000 0.000 0.000; O -0.586 0.596 1.522; H -0.693 0.680 2.468; C 1.072 0.826 -1.196; O 1.762 1.374 -1.919; C 1.127 -1.393 0.062; O 1.843 -2.278 0.128; C -0.900 -0.780 -1.359; O -1.498 -1.284 -2.189"}}, {"species": "Mn(OH)(CO)3⁺", "spin": "sextet", "⟨S²⟩_in_ωB97M-V": 8.76, "spins_relaxed": ["doublet", "quartet", "sextet"], "starts_relaxed": {"by the learned potential": 52, "by DFT": 5}, "in_ωB97X-D3(BJ)": {"parts": [{"part": "Mn", "count": 1, "Hirshfeld_charge_e": 0.47, "Hirshfeld_spin": 4.49}, {"part": "OH", "count": 1, "distances_Å": {"Mn–O": 1.793}, "Hirshfeld_charge_e": -0.21, "Hirshfeld_spin": 0.26}, {"part": "CO", "count": 2, "distances_Å": {"Mn–C": 2.318}, "Hirshfeld_charge_e": 0.24, "Hirshfeld_spin": 0.08}, {"part": "CO", "count": 1, "distances_Å": {"Mn–C": 2.29}, "Hirshfeld_charge_e": 0.25, "Hirshfeld_spin": 0.09}], "angles_degrees": {"C–Mn–C": [105, 106, 107], "C–Mn–O": [105, 106, 127]}, "zero_point_energy_eV": 0.896, "atoms_Å": "Mn 0.000 0.000 0.000; O -0.163 0.862 1.564; H -0.722 1.170 2.275; C 1.072 1.503 -1.401; O 1.582 2.312 -1.974; C 1.557 -1.681 0.355; O 2.306 -2.455 0.644; C -1.686 -0.951 -1.224; O -2.545 -1.399 -1.776"}}, {"species": "Mn(OH)(CO)3⁻", "spin": "doublet", "⟨S²⟩_in_ωB97M-V": 0.78, "spins_relaxed": ["doublet", "quartet"], "starts_relaxed": {"by the learned potential": 48, "by DFT": 5}, "in_ωB97X-D3(BJ)": {"parts": [{"part": "Mn", "count": 1, "Hirshfeld_charge_e": -0.01, "Hirshfeld_spin": 0.9}, {"part": "OH", "count": 1, "distances_Å": {"Mn–O": 1.863}, "Hirshfeld_charge_e": -0.32, "Hirshfeld_spin": 0.05}, {"part": "CO", "count": 1, "distances_Å": {"Mn–C": 1.772}, "Hirshfeld_charge_e": -0.23, "Hirshfeld_spin": -0.04}, {"part": "CO", "count": 1, "distances_Å": {"Mn–C": 1.784}, "Hirshfeld_charge_e": -0.23, "Hirshfeld_spin": 0.03}, {"part": "CO", "count": 1, "distances_Å": {"Mn–C": 1.799}, "Hirshfeld_charge_e": -0.21, "Hirshfeld_spin": 0.06}], "angles_degrees": {"C–Mn–C": [88, 90, 99], "C–Mn–O": [116, 139]}, "zero_point_energy_eV": 1.021, "atoms_Å": "Mn 0.000 0.000 0.000; O -0.936 0.530 1.521; H -0.458 0.406 2.343; C 1.104 0.682 -1.206; O 1.833 1.155 -1.981; C 1.145 -1.352 0.213; O 1.847 -2.278 0.276; C -1.002 -0.693 -1.324; O -1.558 -1.233 -2.189"}}], "notes_on_the_results": {"doubts": ["ωB97M-V is 0.90 eV from CCSD(T) for e⁻ + Mn(OH)(CO)3 → Mn(CO)3⁺ + OH + 2 e⁻ (and over 0.35 eV for the adiabatic ionisation energy and 10 more thresholds), so the main value is unsure.", "CCSD(T) is unsure, since its triples move it by 1.75 eV for e⁻ + Mn(OH)(CO)3 → Mn(OH)(CO)2⁺ + CO + 2 e⁻ (and over 0.6 eV for the adiabatic ionisation energy and 9 more thresholds).", "The double hybrid lies 1.46 eV outside the other functionals' range for e⁻ + Mn(OH)(CO)3 → Mn(CO)3⁻ + OH (and over 0.6 eV for the vertical ionisation energy, the vertical electron affinity, the anion's vertical detachment energy, the adiabatic electron affinity and 5 more thresholds). Either side may be wrong, as where one determinant describes a species badly.", "In the reference determinant of CCSD(T), Mn(OH)(CO)3⁻ is a mixture of spins (⟨S²⟩ is 1.18, against 0.75 for a pure doublet), which makes CCSD(T) and B2GP-PLYP-D3(BJ) less sure.", "In the reference determinant of CCSD(T), Mn(CO)3 is a mixture of spins (⟨S²⟩ is 4.18, against 3.75 for a pure quartet), which makes CCSD(T) and B2GP-PLYP-D3(BJ) less sure.", "The quintet of Mn(CO)3⁻ lies too close to its triplet to be sure of its spin.", "The methods disagree on the spin of Mn(CO)3⁻: the singlet is lower in B2GP-PLYP-D3(BJ), by up to 0.24 eV. The relaxed Mn(CO)3⁻ is taken as the triplet in every method.", "In ωB97M-V, Mn(CO)3⁻ is a mixture of spins (⟨S²⟩ is 2.85, against 2.00 for a pure triplet), and no energy is corrected for that.", "The methods disagree on the spin of Mn(OH)(CO)2: the triplet is lower in r²SCAN-D4, by up to 0.11 eV. The relaxed Mn(OH)(CO)2 is taken as the quintet in every method.", "In the reference determinant of CCSD(T), Mn(OH)(CO)2 is a mixture of spins (⟨S²⟩ is 6.49, against 6.00 for a pure quintet), which makes CCSD(T) and B2GP-PLYP-D3(BJ) less sure.", "The methods disagree on the spin of Mn(OH)(CO)2⁻: the doublet is lower in r²SCAN-D4 and B2GP-PLYP-D3(BJ), by up to 0.32 eV. The relaxed Mn(OH)(CO)2⁻ is taken as the quartet in every method.", "In ωB97M-V, Mn(OH)(CO)2⁻ is a mixture of spins (⟨S²⟩ is 4.52, against 3.75 for a pure quartet), and no energy is corrected for that.", "In the reference determinant of CCSD(T), Mn(OH)(CO)3⁻ at the neutral's structure is a mixture of spins (⟨S²⟩ is 1.11, against 0.75 for a pure doublet), which makes CCSD(T) and B2GP-PLYP-D3(BJ) less sure."]}, "run_times": ["ωB97X-D3(BJ) relaxations of a neutral species, with its vibrations, and its single points in four functionals and with spin–orbit coupling, and its ions at that structure, its Hartree–Fock orbitals and its dipole in small fields, in PySCF, 2 runs (7 to 9 atoms): 944 to 1,065 s each on 8 vCPUs (AMD EPYC, Intel Xeon).", "CCSD(T) in a quadruple-zeta basis, in PySCF, 6 runs (9 atoms): 767 to 4,924 s each on 32 vCPUs (AMD EPYC, Intel Xeon).", "search over the ions' shapes, conformers and spins, with the learned potential OrbMol-v2, 3 runs (7 to 9 atoms): 45 to 61 s each on 4 vCPUs (AMD EPYC).", "ωB97X-D3(BJ) relaxations of a cation, with its vibrations, and its single points in four functionals and with spin–orbit coupling, in PySCF, 2 runs (7 to 9 atoms): 1,126 to 1,352 s each on 8 vCPUs (AMD EPYC, Intel Xeon).", "ωB97X-D3(BJ) relaxations of an anion, with its vibrations, and its single points in four functionals and with spin–orbit coupling, in PySCF, 2 runs (7 to 9 atoms): 1,491 to 2,349 s each on 8 vCPUs (AMD EPYC, Intel Xeon).", "CCSD(T) in a quadruple-zeta basis, in PySCF, 12 runs (7 atoms): 1,439 to 3,728 s each on 16 vCPUs (AMD EPYC, Intel Xeon).", "ωB97X-D3(BJ) relaxations of a neutral species, with its vibrations, and its single points in four functionals and with spin–orbit coupling, and its ions at that structure, its Hartree–Fock orbitals and its dipole in small fields, in PySCF, 3 runs (2 to 7 atoms): 21 to 2,741 s each on 4 vCPUs (AMD EPYC).", "CCSD(T) in a quadruple-zeta basis, in PySCF, 5 runs (2 atoms): 7 to 11 s each on 4 vCPUs (AMD EPYC).", "ωB97X-D3(BJ) relaxations of a cation, with its vibrations, and its single points in four functionals and with spin–orbit coupling, in PySCF, 3 runs (2 to 7 atoms): 16 to 1,141 s each on 4 vCPUs (AMD EPYC).", "ωB97X-D3(BJ) relaxations of an anion, with its vibrations, and its single points in four functionals and with spin–orbit coupling, in PySCF, 2 runs (2 to 7 atoms): 16 to 3,770 s each on 4 vCPUs (AMD EPYC).", "search over shapes, conformers and spins, with the learned potential OrbMol-v2 (7 atoms): 60 s on 4 vCPUs (AMD EPYC).", "ωB97X-D3(BJ) relaxations of an anion, in PySCF (2 atoms): 14 s on 4 vCPUs (AMD EPYC)."]}